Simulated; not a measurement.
{"material": "A stack of MoSe₂, WSe₂ and WSe₂, from the bottom, stacked as AbA CaC AcA", "series": ["A stack of MoSe₂, WSe₂ and WSe₂, from the bottom: the stacking changes"], "method": "Plane-wave PAW DFT in VASP, with static nuclei and a dipole correction, for a free-standing stack. It's relaxed in r²SCAN+rVV10 at 380 eV and 12×12 k-points, and again in each of rev-vdW-DF2, optB86b-vdW and LDA, on that method's own lattice. The layers are strained to one lattice, at which their tensions cancel, so there is no moiré. HSE06-D3(BJ) gives single points on the r²SCAN+rVV10 structures, at 350 eV and 9×9 k-points. Levels are generalised Kohn–Sham ones, on the mesh and the lines of symmetry, or for HSE06 on its mesh and at the main method's edges and valleys. Spin–orbit coupling is left out unless it's named, and starts with spin were tried in r²SCAN+rVV10. Each layer's type of structure is assumed, and it may never have been made in that form. The stacking is chosen, and keeps its threefold symmetry. It needn't be the lowest. The FFT grids are set by hand, so that compared runs share them, and VASP warns wherever one is under its accurate size.", "definitions": "A stacking's letters are its planes' sites from the bottom, with capitals for the anions and a space between layers. Two layers are parallel if the sites run the same way from the first plane of each to its second. The binding energy is against the layers alone on the same lattice, per area of one interface, and a spacing is between the facing planes of atoms. The potential's step is the electrostatic potential in the vacuum above less that below, and so is positive where the dipole points up. An electron's vacuum level is that much higher below than above. The polarisation is the dipole per area, which is ε₀ times the step. The moved electrons are those that cross the middle of a gap as the layers are put together.", "known_errors": ["Against measurements, r²SCAN+rVV10's mean absolute error, as a share of their mean, is 16% for the steps of BN's and four dichalcogenides' parallel stacks of 2 to 6 layers (chiefly Wang et al., arXiv:2108.07659, and Cao et al., arXiv:2407.20303; 14 values, mostly too low; 18% in changes between like cases, with 13 of 16 the right way; mark met); 0.3% for hexagonal layers' lattice constants, against their bulk crystals' (11 values, mostly too high; 2.2% in changes between like cases, with 53 of 53 the right way; mark met); 1.6% for the distances between layers' middles, against their bulk crystals' (13 values, mostly too high; 3.4% in changes between like cases, with 67 of 67 the right way; mark met). The marks are our own, and were set beforehand.", "r²SCAN+rVV10's steps are 10% off measured ones in bilayers and 20% in thicker stacks, for BN and dichalcogenides. It puts MoS₂'s above those of WS₂, MoSe₂ and WSe₂, where the one study of all four puts it lowest.", "The LDA has no long-range dispersion. Its binding energies in an early sample of bilayers differ from r²SCAN+rVV10's by 34% (144 cases, mostly below, and 50% at worst).", "Band edges and gaps weren't checked against measurements. These methods' gaps, HSE06's included, are usually under a free layer's quasiparticle gap."], "layers": [{"layer": "MoSe₂", "structure": "trigonal prismatic (H)", "r²SCAN+rVV10": {"own_lattice_constant_A": 3.302, "strain_percent": 0.02, "size_of_its_own_step_V": 0.0}}, {"layer": "WSe₂", "structure": "trigonal prismatic (H)", "r²SCAN+rVV10": {"own_lattice_constant_A": 3.303, "strain_percent": -0.01, "size_of_its_own_step_V": 0.0}}], "each_layer_against_the_one_below": ["parallel", "antiparallel"], "lattice_constant_A": {"r²SCAN+rVV10": 3.303, "rev-vdW-DF2": 3.297, "optB86b-vdW": 3.295, "LDA": 3.25}, "binding_energy_meV_per_A2": {"r²SCAN+rVV10": 21.94, "LDA": 13.12}, "spacings_from_the_bottom_A": {"r²SCAN+rVV10": [3.264, 3.265], "rev-vdW-DF2": [3.165, 3.175], "optB86b-vdW": [3.179, 3.187], "LDA": [3.06, 3.068]}, "potential's_step_mV": {"r²SCAN+rVV10": 83.9, "rev-vdW-DF2": 94.9, "optB86b-vdW": 91.7, "LDA": 112.6, "HSE06-D3(BJ)": 74.1}, "methods_agree_on_its_sign": "yes", "polarisation_pC_per_m": {"r²SCAN+rVV10": 0.743, "rev-vdW-DF2": 0.84, "optB86b-vdW": 0.812, "LDA": 0.997, "HSE06-D3(BJ)": 0.656}, "electrons_moved_up_across_each_gap_1e12_per_cm2": {"r²SCAN+rVV10": [-2.59, 0.1]}, "gap_eV": {"r²SCAN+rVV10": 1.21, "rev-vdW-DF2": 1.097, "rev-vdW-DF2 with spin–orbit coupling": 1.002, "optB86b-vdW": 1.121, "LDA": 1.029, "HSE06": 1.575}, "valence_and_conduction_edges_against_the_vacuum_above_eV": {"r²SCAN+rVV10": [-5.134, -3.924], "rev-vdW-DF2": [-5.141, -4.044], "rev-vdW-DF2 with spin–orbit coupling": [-5.091, -4.09], "optB86b-vdW": [-5.106, -3.985], "LDA": [-5.113, -4.084], "HSE06": [-5.315, -3.74]}, "their_places": {"r²SCAN+rVV10": ["Γ, with 17%, 60% and 23% on the layers from the bottom", "K, with 100%, 0% and 0% on the layers from the bottom"], "rev-vdW-DF2 with spin–orbit coupling": ["K, with 0%, 2% and 98% on the layers from the bottom", "0.56 of the way from Γ to K, with 40%, 49% and 12% on the layers from the bottom"], "HSE06": ["Γ, with 15%, 61% and 24% on the layers from the bottom", "K, with 100%, 0% and 0% on the layers from the bottom"]}, "r²SCAN+rVV10_structure": {"cell_A": [[2.8604, -1.6514, 0.0], [2.8604, 1.6514, 0.0], [0.0, 0.0, 31.0]], "fractional_positions": {"Se": "0.0000 0.0000 0.2335; 0.0000 0.0000 0.3407; 0.6667 0.6667 0.4460; 0.6667 0.6667 0.5536; 0.0000 0.0000 0.6589; 0.0000 0.0000 0.7665", "Mo": "0.3333 0.3333 0.2871", "W": "0.0000 0.0000 0.4998; 0.6667 0.6667 0.7127"}}, "run_times": ["r²SCAN+rVV10 relaxation in VASP, 8 runs (3 atoms): 38 to 112 s each on 8 vCPUs (AMD EPYC).", "r²SCAN+rVV10 relaxation in VASP, 5 runs (3 to 9 atoms): 89 to 502 s each on 16 vCPUs (AMD EPYC, Intel Xeon).", "r²SCAN+rVV10 single point and bands in VASP (9 atoms): 331 s on 16 vCPUs (AMD EPYC).", "rev-vdW-DF2 relaxation in VASP, 11 runs (3 to 9 atoms): 27 to 250 s each on 8 vCPUs (AMD EPYC, Intel Xeon).", "rev-vdW-DF2 single point and bands in VASP (9 atoms): 163 s on 16 vCPUs (AMD EPYC).", "rev-vdW-DF2 single point and bands with spin–orbit coupling in VASP (9 atoms): 558 s on 32 vCPUs (AMD EPYC).", "optB86b-vdW relaxation in VASP, 11 runs (3 to 9 atoms): 34 to 305 s each on 8 vCPUs (AMD EPYC, Intel Xeon).", "optB86b-vdW single point and bands in VASP (9 atoms): 165 s on 16 vCPUs (AMD EPYC).", "LDA relaxation in VASP, 11 runs (3 to 9 atoms): 19 to 358 s each on 8 vCPUs (AMD EPYC).", "LDA single point and bands in VASP (9 atoms): 154 s on 16 vCPUs (AMD EPYC).", "r²SCAN+rVV10 single points with spin in VASP (9 atoms): 622 s on 16 vCPUs (AMD EPYC).", "r²SCAN+rVV10 single points of the layers, together and alone, in VASP (9 atoms): 266 s on 16 vCPUs (AMD EPYC).", "HSE06-D3(BJ) single point in VASP (9 atoms): 3,510 s on 32 vCPUs (Intel Xeon)."]}